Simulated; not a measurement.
{"formula": "CaSiN2", "space_group": "I-42d", "property": "infrared spectrum", "method": {"name": "r²SCAN, from the harmonic vibrations at Γ and the Born charges", "program": "dft", "known_error": "In our tests of r²SCAN on 200 measured infrared and Raman lines of 41 crystals, half of the frequencies were within 1.6% and nine in ten within 7%, soft ones worst, but no intensity was compared with a measurement."}, "notes": ["By symmetry, the optical modes are A1 + 3B1, seen in Raman spectra alone; 3B2 + 6E, seen in both Raman and infrared spectra; and 2A2, seen in neither.", "Only a few kinds of bond are examined in naming a mode's motion, so it may also stretch others.", "The lines are at their harmonic, transverse frequencies. Stability away from Γ wasn't calculated. Intensities are areas, averaged over directions and for a mole of the formula as it's written. A relative one has the largest as 100, and is null where symmetry forbids the line. Brackets give the direction of the field that is absorbed. Only the main shares of the kinetic energy are given.", "The remaining notes are on the crystal's structure and ground state.", "The gap in r²SCAN is typically 20 to 30% too narrow, by our tests."], "caution": "Some of these results are doubtful; see the notes after them.", "structure": {"cell": {"a": 5.23, "c": 7.008}, "sites": [["Ca", "4a", 0, 0, 0], ["Si", "4b", 0, 0, 0.5], ["N", "8d", 0.3534, 0.25, 0.125]], "relaxed_in": "r²SCAN", "starting_structure": "a calculated one from the Open Quantum Materials Database"}, "values": {"infrared_active_lines": 9, "strongest_line_cm-1": 695, "its_intensity_km_per_mol": 1294, "total_intensity_km_per_mol": 4696, "highest_polar_longitudinal_frequency_cm-1": 1020, "lines": [{"frequency_cm-1": 156, "symmetry": "B2 (∥ c)", "relative_intensity": 25, "raman_active": true, "kinetic_energy": "Ca 58%, N 28%"}, {"frequency_cm-1": 201, "symmetry": "B1", "relative_intensity": null, "raman_active": true, "kinetic_energy": "Ca 100%"}, {"frequency_cm-1": 250, "symmetry": "E (⊥ c)", "relative_intensity": 23, "raman_active": true, "kinetic_energy": "N 53%, Ca 40%"}, {"frequency_cm-1": 274, "symmetry": "E (⊥ c)", "relative_intensity": 9, "raman_active": true, "kinetic_energy": "Ca 90%"}, {"frequency_cm-1": 309, "symmetry": "E (⊥ c)", "relative_intensity": 3, "raman_active": true, "kinetic_energy": "N 60%, Ca 28%"}, {"frequency_cm-1": 388, "symmetry": "A2", "relative_intensity": null, "raman_active": false, "kinetic_energy": "N 100%"}, {"frequency_cm-1": 514, "symmetry": "B2 (∥ c)", "relative_intensity": 31, "raman_active": true, "kinetic_energy": "N 60%, Si 39%"}, {"frequency_cm-1": 525, "symmetry": "E (⊥ c)", "relative_intensity": 29, "raman_active": true, "kinetic_energy": "Si 72%, N 27%"}, {"frequency_cm-1": 534, "symmetry": "A1", "relative_intensity": null, "raman_active": true, "kinetic_energy": "N 100%"}, {"frequency_cm-1": 553, "symmetry": "B1", "relative_intensity": null, "raman_active": true, "kinetic_energy": "Si 74%, N 26%"}, {"frequency_cm-1": 665, "symmetry": "B1", "relative_intensity": null, "raman_active": true, "kinetic_energy": "N 74%, Si 26%", "motion": "stretches Si–N"}, {"frequency_cm-1": 695, "symmetry": "E (⊥ c)", "relative_intensity": 100, "raman_active": true, "kinetic_energy": "Si 57%, N 43%", "motion": "stretches Si–N"}, {"frequency_cm-1": 849, "symmetry": "B2 (∥ c)", "relative_intensity": 47, "raman_active": true, "kinetic_energy": "N 83%, Si 17%", "motion": "stretches Si–N"}, {"frequency_cm-1": 904, "symmetry": "E (⊥ c)", "relative_intensity": 96, "raman_active": true, "kinetic_energy": "N 82%, Si 17%", "motion": "stretches Si–N"}, {"frequency_cm-1": 925, "symmetry": "A2", "relative_intensity": null, "raman_active": false, "kinetic_energy": "N 100%", "motion": "stretches Si–N"}]}, "ground_state": {"method": "r²SCAN", "program": "dft", "energy_above_hull_meV_per_atom": 17, "magnetic_order": "none"}, "notes_on_the_results": {"notes": ["The second strongest line, at 904 cm⁻¹, is 96% as strong as the strongest, so a small error could make them change places.", "The Born charges, as means over directions and each element's atoms, are 2.36 for Ca, 3.12 for Si and −2.74 for N. A line's dipole needn't follow from the mean Born charges, since their principal values run from −3.51 to −2.21 for N.", "The remaining notes are on the crystal's structure and ground state.", "The crystal lies 17 meV per atom above another structure of this formula, one from our own calculations in space group P2_12_12_1."]}, "run_times": {"this_property": ["r²SCAN DFPT Γ-point phonons, permittivity and Born charges with their ground state (8 atoms, 5×5×5 k-mesh, further k-points of its own for the field's response): 36 s on 4 vCPUs (Intel Xeon)."]}}